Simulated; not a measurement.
{"formula": "Ni2Cu3Al3", "space_group": "P-62m", "property": "relaxed structure and formation energy", "method": {"name": "r²SCAN", "program": "dft", "known_error": "On alloys and other crystals with few anions or none in our tests, it missed measured formation enthalpies by 0.05 eV per atom and volumes by 1.5% on average. Its competing phases and elements may have used any of our builds. Put on one zero, their energies agreed within 0.13 meV per atom in nine of ten, but about one magnetic run in fifty ended in another state."}, "notes": ["A learned potential took the relaxation's first steps, and DFT finished it. No distortion of lower symmetry was looked for, except any that an order of spins or orbitals brings, so the crystal may be unstable against one.", "The hull is built from a list of measured and predicted phases of these elements, in the same method. Most of those were relaxed by a learned potential and then loosely by DFT, which in a few left the potential's cell as it was.", "In our tests the cohesive energies of 22 transition metals missed by 0.4 eV per atom on average, and a compound carries its elements' errors in proportion.", "The states at the Fermi level are averaged over about 0.1 eV.", "The formation energy is relative to ferromagnetic fcc Ni, fcc Cu and fcc Al.", "Our list of phases has no other structure of this formula, so none was compared."], "values": {"formation_energy_eV_per_atom": -0.354, "energy_above_hull_meV_per_atom": 83, "cohesive_energy_eV_per_atom": 4.32, "band_gap_eV": 0.0, "states_at_fermi_level_per_eV_per_atom": 0.29, "unenhanced_sommerfeld_coefficient_mJ_per_K2_per_mol_of_atoms": 0.68, "density_g_per_cm3": 6.56, "volume_Å3_per_atom": 12.31, "magnetic_order": "none", "dimensions_of_bonding": 3, "is_polar": false, "nearest_neighbours_Å": {"Ni–Al": 2.4, "Cu–Cu": 2.57}, "neighbours": {"Ni": "6 Al at 2.40 Å, 3 Cu at 2.59 Å and 2 Ni at 2.68 Å", "Cu": "4 Cu (2 at 2.57 and 2 at 2.68 Å), 2 Ni at 2.59 Å and 6 Al (4 at 2.63 and 2 at 2.77 Å)", "Al": "4 Ni at 2.40 Å, 6 Cu (4 at 2.63 and 2 at 2.77 Å) and 2 Al at 2.68 Å"}, "lowest_mixture_of_other_formulas": [{"formula": "Cu3Al", "space_group": "Pmmn", "share_of_atoms": 0.5, "formation_energy_eV_per_atom": -0.199, "structure_is_from": "the Materials Project"}, {"formula": "NiAl", "space_group": "Pm-3m", "share_of_atoms": 0.5, "formation_energy_eV_per_atom": -0.676, "structure_is_from": "the Materials Project"}], "energy_above_that_mixture_meV_per_atom": 83}, "structure": {"cell": {"a": 6.512, "c": 2.682}, "sites": [["Ni", "2c", "1/3", "2/3", 0], ["Cu", "3f", 0.2274, 0, 0], ["Al", "3g", 0.5996, 0, 0.5]], "relaxed_in": "r²SCAN", "before_relaxation": {"source": "a calculated one from the Alexandria database", "space_group": "P-62m", "cell": {"a": 6.599, "c": 2.694}, "sites": [["Ni", "2c", "1/3", "2/3", 0], ["Cu", "3f", 0.228, 0, 0], ["Al", "3g", 0.6008, 0, 0.5]]}}, "notes_on_the_results": {"notes": ["No lower state came from starting with parallel or opposed spins."]}, "run_times": {"relaxation_and_ground_state": ["The learned potential PET-OMat, first guess at the structure, which DFT may not use (8 atoms): 11 s on 4 vCPUs (AMD EPYC).", "r²SCAN single point, 11 runs: from 12 s (8 atoms, 144 k-points, spin-polarised) to 66 s (16 atoms, 252 k-points, spin-polarised, light settings) on 4 vCPUs (Intel Xeon), summing to 5.3 min.", "r²SCAN single point, 2 runs (16 atoms, spin-polarised, light settings): 22 s (234 k-points) and 26 s (324 k-points) on 16 vCPUs (Intel Xeon).", "r²SCAN relaxation (8 atoms, 504 k-points, 7 steps): 33 s on 4 vCPUs (Intel Xeon).", "r²SCAN relaxation (8 atoms, 1,152 k-points, 6 steps): 14 s on 16 vCPUs (Intel Xeon).", "r²SCAN single point with band energies (8 atoms, 540 k-points, bands at 190 k-points): 37 s on 4 vCPUs (Intel Xeon).", "Together these used 43 vCPU-minutes."]}}